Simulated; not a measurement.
{"formula": "RbSbSiS4", "space_group": "P2_1/m", "property": "effective masses", "method": {"name": "r²SCAN+rVV10 without spin–orbit coupling or phonons, as the bare bands' conductivity masses, averaged over each edge's carriers at 300 K", "program": "The DFT code and BoltzTraP2 26.3.1", "known_error": "In our tests against HSE06 with spin–orbit coupling, r²SCAN's mean masses were 8% off for the electrons of 12 semiconductors and 13% off for the holes of nine, which were mostly too light."}, "notes": ["A carrier's mass is the harmonic mean over directions.", "The distance to the next band is the least at one k-point, among the states within 0.1 eV of the edge.", "Spin–orbit coupling on its heavy atoms can change the masses markedly.", "Coordinates of k are in the reciprocal axes of the conventional cell.", "The remaining notes are on the crystal's structure and ground state.", "The gap in r²SCAN+rVV10 is typically 20 to 30% too narrow, by our tests."], "structure": {"cell": {"a": 6.573, "b": 6.653, "c": 9.007, "beta": 109.5}, "sites": [["Rb", "2e", 0.2196, 0.25, 0.4448], ["Sb", "2e", 0.2715, 0.25, 1.0017], ["Si", "2e", 0.7325, 0.25, 0.8218], ["S", "2e", 0.9112, 0.25, 0.6727], ["S", "2e", 0.9279, 0.25, 0.0676], ["S", "4f", 0.4816, 0.4975, 0.216]], "relaxed_in": "r²SCAN+rVV10", "starting_structure": "a calculated one from the Alexandria database"}, "values": {"electron_mass_mₑ": 0.61, "electron_masses_by_direction_mₑ": {"along a": 0.32, "along b": 0.64, "normal to the ab plane": 4.2}, "electron_density_of_states_mass_mₑ": 0.86, "effective_density_of_conduction_states_at_300_K_per_cm3": 2e+19, "conduction_bottom_at": "zone-boundary point k = (0.5, 0, −0.5)", "distance_to_the_next_conduction_band_eV": 0.43, "hole_mass_mₑ": 2.0, "hole_masses_by_direction_mₑ": {"at 15° from [101]": 1.5, "along b": 1.6, "at 3° from [10−1]": 4.2}, "hole_density_of_states_mass_mₑ": 3.6, "effective_density_of_valence_states_at_300_K_per_cm3": 1.7e+20, "valence_top_at": "near k = (0.5, 0.25, 0)", "distance_to_the_next_valence_band_eV": 0.2}, "ground_state": {"method": "r²SCAN+rVV10", "program": "dft", "energy_above_hull_meV_per_atom": 23, "magnetic_order": "none"}, "notes_on_the_results": {"notes": ["The remaining notes are on the crystal's structure and ground state.", "The crystal lies 23 meV per atom above another structure of this formula, one from our own calculations in space group P2_1."]}, "run_times": {"this_property": ["r²SCAN+rVV10 single point with band energies, 6 runs (14 atoms, 24 k-points): from 8 s (bands at 53 k-points) to 20 s (bands at 279 k-points) on 16 vCPUs (Intel Xeon), summing to 84 s.", "r²SCAN+rVV10 single point with band energies (14 atoms, 24 k-points, bands at 1 k-point): 10 s on 4 vCPUs (Intel Xeon).", "BoltzTraP2, band interpolation and Boltzmann transport (14 atoms, 6 bands, 807 irreducible k-points): 41 s on 4 vCPUs (AMD EPYC).", "Together these used 26 vCPU-minutes."]}}